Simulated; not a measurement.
{"formula": "TaRh3Zn2", "space_group": "P4/mmm", "property": "electric field gradients and quadrupole couplings", "method": {"name": "r²SCAN", "program": "dft", "known_error": "In our tests on 74 crystals, 83 quadrupole couplings of various elements lay typically 10% from the measured ones, and within 25% four times in five, though small ones can be far off."}, "notes": ["The gradients are for atoms at rest. Vzz is the tensor's principal value of largest size. A coupling is the size of eQVzz/h, for the isotope's tabulated quadrupole moment Q (Stone, IAEA, INDC(NDS)-0833, 2021). A site's number counts its element's sites in the structure's order.", "Spin–orbit coupling is left out, which can move the gradients at and beside Ta. In our tests it moved some heavy elements' by next to nothing, and Bi's in Bi₂Se₃ by over half."], "caution": "Some of these results are doubtful; see the notes after them.", "values": {"sites": {"Ta": {"Vzz_1e21_V_per_m2": 11.1, "asymmetry": 0.0, "isotope": "181Ta", "quadrupole_coupling_size_MHz": 847, "highest_NQR_line_MHz": 182}, "Rh1": {"Vzz_1e21_V_per_m2": -2.93, "asymmetry": 0.0}, "Rh2": {"Vzz_1e21_V_per_m2": -8.4, "asymmetry": 0.0}, "Zn": {"Vzz_1e21_V_per_m2": -0.34, "asymmetry": 0.0, "Vzz_axis": "along c (towards a neighbouring Zn)", "isotope": "67Zn", "quadrupole_coupling_size_MHz": 1.01, "highest_NQR_line_MHz": 0.303}}}, "structure": {"cell": {"a": 3.136, "c": 8.734}, "sites": [["Ta", "1a", 0, 0, 0], ["Rh", "1d", 0.5, 0.5, 0.5], ["Rh", "2h", 0.5, 0.5, 0.1678], ["Zn", "2g", 0, 0, 0.3446]], "relaxed_in": "r²SCAN", "starting_structure": "a calculated one from the Alexandria database"}, "ground_state": {"method": "r²SCAN", "program": "dft", "energy_above_hull_meV_per_atom": 77, "magnetic_order": "none"}, "notes_on_the_results": {"notes": ["At Zn, a coarser mesh of k-points changes the gradient by 8%.", "At Ta, Rh1 and Rh2, a coarser mesh of k-points may change the gradient by up to a quarter, or by 0.04 × 10²¹ V/m² where it is small.", "The remaining notes are on the crystal's structure and ground state.", "Another structure of this formula, one from Alexandria in space group Cmmm, lies 70 meV per atom below the crystal."]}, "run_times": {"this_property": ["r²SCAN single point with electric field gradients (6 atoms, 4,732 k-points): 6 s on 16 vCPUs (AMD EPYC).", "r²SCAN single point with electric field gradients (6 atoms, 2,000 k-points): 29 s on 4 vCPUs (Intel Xeon).", "Together these used 3.5 vCPU-minutes."]}}